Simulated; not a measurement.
{"material": "amorphous Hf₄₁Si₃₂Al₂₇ oxide", "family": "amorphous high-κ oxides", "design": {"base": "Hf", "second": "Al", "second_percent": 27, "third": "Si", "third_percent": 32, "fourth": null, "fourth_percent": 0, "nitrogen": 0}, "nominal_atomic_percent": {"Al": 9.42, "Hf": 14.31, "O": 65.1, "Si": 11.17}, "method": "One cell of this glass, which learned potentials quenched from the melt and DFT then relaxed. One cell's values scatter about the glass's. Springs kept the hot anions from pairing. So fast a quench leaves more disorder than a real glass has, and the composition may really crystallise or unmix. VASP then calculated the cells in r²SCAN+rVV10 at one k-point, without spin. A cell counts as relaxed if no force is over 0.15 eV/Å. A learned potential proposes how the ions follow a strain or a field, and directions in which it slides are pinned. That can leave one cell's modulus a fifth too high. The moduli are Voigt's averages, an upper bound. Neighbours are counted within 1.32 times the cation's usual distance to its three nearest anions, and their means are over the cations. The mean bond length averages each kind of bond's median. The formation energy is from the elements' crystals and molecules, whose runs had their own cutoff and k-meshes, with no correction. The electrons' responses are plain r²SCAN's. The spectrum is of independent electrons on a finer mesh, with the empty bands raised by HSE06's shift. Tauc's line is fitted where α is 30,000 to 200,000 per cm, and no gap is given where it ends well below the cells' lowest transitions. The index is at 633 nm, from ε∞ in a finite field, with that spectrum's dispersion.", "check_against_measurements": {"summary": "Against measurements on dense films and bulk glasses of oxides and oxynitrides, this method's mean error, and its root-mean-square error in a change, were: density 1% low and 5% (45 cases); Young's modulus 18% low and 21% (29 cases); index 1% high and 3% (34 cases); dielectric constant κ 3% low and 37% (76 cases); Tauc gap 13% low and 23% (31 cases, and 1 with no value). Over amorphous materials of all sorts, they were 1% high and 2% for 50 bond lengths, and 1% high and 13% for 53 coordination numbers. No formation energy or thermal conductivity was compared.", "properties": {"density": {"bar": "met", "least_change_taken_as_resolved": "12%"}, "Young's modulus": {"bar": "missed, with an error in a change of 21% (23% among films), against a bar of 11% and 64% for predicting no change", "least_change_taken_as_resolved": "26%"}, "refractive index": {"bar": "missed, with an error in a change of 4.1% among films, against a bar of 3.5% and 19% for predicting no change", "least_change_taken_as_resolved": "7%"}, "dielectric constant κ": {"bar": "missed, with an error in a change of 37% (45% among films), against a bar of 15% and 90% for predicting no change", "least_change_taken_as_resolved": "57%"}, "Tauc gap": {"bar": "missed, with an error in a change of 23%, against a bar of 9% and 39% for predicting no change", "least_change_taken_as_resolved": "26%"}, "mean bond length": {"bar": "missed, with an error in a change of 2.7% among films, against a bar of 2% and 22% for predicting no change", "least_change_taken_as_resolved": "4%"}, "mean coordination number": {"bar": "missed, with an error in a change of 13% (15% among films), against a bar of 10% and 69% for predicting no change", "least_change_taken_as_resolved": "17%"}}}, "atoms_in_the_cell": {"Al": 10, "Hf": 14, "O": 65, "Si": 11}, "density_g_per_cm3": 5.753, "mean_coordination": 5.114, "mean_bond_length_angstrom": 1.914, "formation_energy_ev_per_atom": -3.297, "static_dielectric_constant": 10.795, "refractive_index": 1.824, "tauc_gap_ev": 5.544, "electronic_dielectric_constant": 3.256, "hse06_gap_between_levels_at_gamma_ev": 5.315, "failures": ["It gave no elastic constants. They came out unstable, which this method's noise can cause."], "structure_from_the_learned_potential": {"cubic_cell_side_angstrom": 10.606, "positions_angstrom": {"Al": [[0.359, 7.294, 2.31], [5.481, 2.781, 9.175], [7.235, 4.046, 0.762], [1.715, 7.967, 8.318], [10.311, 1.297, 4.188], [1.846, 0.643, 6.151], [3.925, 6.341, 10.044], [6.045, 3.104, 3.16], [1.888, 3.636, 4.83], [6.617, 9.726, 5.835]], "Hf": [[0.632, 5.758, 10.295], [2.729, 4.457, 1.753], [5.051, 10.135, 10.474], [0.55, 0.217, 1.494], [10.265, 5.588, 6.928], [7.081, 6.244, 9.345], [7.253, 7.75, 3.786], [8.413, 8.305, 0.769], [4.964, 2.146, 5.923], [10.178, 8.894, 4.826], [2.188, 1.523, 9.555], [2.599, 4.279, 7.857], [9.87, 2.897, 9.368], [7.698, 0.972, 0.725]], "O": [[4.227, 5.964, 1.223], [5.843, 9.472, 4.193], [0.243, 8.768, 8.724], [4.871, 0.377, 2.015], [6.734, 2.488, 1.653], [10.171, 7.23, 0.595], [0.387, 7.321, 4.067], [3.034, 4.927, 3.947], [4.498, 5.748, 6.083], [8.839, 2.023, 7.921], [2.401, 7.61, 9.99], [4.187, 10.205, 8.711], [9.355, 4.646, 2.884], [1.189, 3.763, 3.101], [9.67, 4.98, 8.763], [1.845, 10.198, 10.493], [9.326, 10.103, 0.757], [7.692, 5.99, 4.412], [1.321, 4.662, 6.205], [6.85, 5.801, 7.401], [4.274, 5.435, 8.421], [6.29, 1.322, 9.795], [2.298, 0.787, 2.382], [8.39, 7.866, 9.157], [6.3, 4.781, 2.183], [5.274, 3.869, 4.637], [0.002, 4.073, 0.669], [7.941, 5.72, 0.405], [1.31, 6.209, 8.198], [0.235, 1.476, 10.399], [6.943, 9.656, 0.174], [4.202, 2.94, 2.418], [10.442, 10.323, 3.4], [3.941, 8.83, 0.911], [5.715, 3.466, 7.329], [5.474, 7.202, 9.821], [2.907, 8.505, 7.232], [1.621, 0.957, 7.813], [1.413, 6.019, 1.662], [8.06, 8.894, 5.24], [2.379, 2.742, 0.848], [10.058, 2.027, 2.503], [3.898, 1.179, 0.122], [7.597, 3.239, 4.106], [6.521, 7.509, 1.848], [1.192, 1.912, 4.995], [8.918, 8.051, 2.738], [9.38, 4.472, 5.596], [1.318, 8.746, 1.766], [9.215, 0.952, 5.482], [8.727, 9.991, 7.579], [1.181, 3.375, 8.831], [5.139, 6.49, 3.666], [7.414, 0.125, 2.584], [6.815, 0.783, 6.497], [0.943, 9.813, 5.786], [6.187, 4.231, 9.897], [2.594, 5.076, 10.214], [8.441, 2.837, 0.092], [3.213, 3.103, 6.08], [5.631, 1.474, 4.142], [9.71, 7.559, 6.787], [5.486, 8.926, 6.82], [3.748, 2.74, 8.719], [3.749, 0.337, 6.208]], "Si": [[5.567, 6.212, 2.078], [4.082, 9.587, 7.228], [2.399, 8.825, 0.549], [3.511, 1.613, 1.678], [9.41, 8.598, 8.07], [10.417, 3.617, 2.237], [8.458, 0.873, 6.885], [4.468, 5.271, 4.56], [8.45, 4.554, 4.276], [5.941, 0.169, 3.198], [5.425, 5.13, 7.268]]}}, "structure_relaxed_by_dft": {"cubic_cell_side_angstrom": 10.593, "positions_angstrom": {"Al": [[0.356, 7.285, 2.314], [5.48, 2.771, 9.163], [7.237, 4.035, 0.773], [1.708, 7.957, 8.304], [10.278, 1.292, 4.183], [1.836, 0.651, 6.129], [3.928, 6.327, 10.027], [6.023, 3.103, 3.155], [1.881, 3.634, 4.817], [6.599, 9.712, 5.835]], "Hf": [[0.631, 5.771, 10.276], [2.716, 4.453, 1.739], [5.061, 10.122, 10.452], [0.556, 0.221, 1.501], [10.253, 5.588, 6.911], [7.098, 6.218, 9.337], [7.232, 7.738, 3.793], [8.4, 8.296, 0.79], [4.96, 2.146, 5.916], [10.16, 8.875, 4.819], [2.192, 1.508, 9.535], [2.595, 4.268, 7.844], [9.868, 2.904, 9.36], [7.709, 0.971, 0.738]], "O": [[4.229, 5.95, 1.213], [5.822, 9.454, 4.196], [0.242, 8.76, 8.723], [4.881, 0.371, 1.99], [6.723, 2.477, 1.657], [10.158, 7.23, 0.601], [0.409, 7.304, 4.075], [3.027, 4.924, 3.93], [4.491, 5.751, 6.078], [8.814, 2.033, 7.925], [2.397, 7.596, 9.977], [4.145, 10.189, 8.702], [9.327, 4.638, 2.877], [1.183, 3.763, 3.091], [9.647, 4.99, 8.754], [1.852, 10.186, 10.481], [9.325, 10.089, 0.777], [7.674, 5.977, 4.423], [1.326, 4.664, 6.194], [6.858, 5.796, 7.388], [4.273, 5.422, 8.413], [6.294, 1.311, 9.781], [2.31, 0.787, 2.385], [8.38, 7.859, 9.158], [6.294, 4.773, 2.182], [5.261, 3.87, 4.636], [0.022, 4.074, 0.663], [7.942, 5.712, 0.426], [1.304, 6.2, 8.185], [0.236, 1.473, 10.386], [6.953, 9.649, 0.175], [4.21, 2.946, 2.401], [10.424, 10.309, 3.394], [3.947, 8.812, 0.908], [5.718, 3.464, 7.317], [5.483, 7.185, 9.808], [2.893, 8.479, 7.205], [1.608, 0.979, 7.784], [1.417, 6.024, 1.65], [8.042, 8.883, 5.239], [2.377, 2.732, 0.833], [10.035, 2.023, 2.498], [3.909, 1.182, 0.105], [7.571, 3.223, 4.111], [6.524, 7.512, 1.847], [1.173, 1.916, 4.978], [8.921, 8.034, 2.762], [9.381, 4.453, 5.584], [1.314, 8.736, 1.765], [9.192, 0.954, 5.481], [8.701, 9.986, 7.58], [1.18, 3.373, 8.82], [5.137, 6.492, 3.656], [7.413, 0.105, 2.596], [6.789, 0.789, 6.495], [0.934, 9.805, 5.78], [6.195, 4.217, 9.884], [2.593, 5.066, 10.194], [8.448, 2.84, 0.112], [3.204, 3.089, 6.059], [5.602, 1.472, 4.126], [9.689, 7.558, 6.783], [5.475, 8.913, 6.828], [3.752, 2.729, 8.69], [3.736, 0.333, 6.194]], "Si": [[5.569, 6.212, 2.065], [4.06, 9.573, 7.211], [2.403, 8.811, 0.554], [3.518, 1.615, 1.665], [9.391, 8.596, 8.07], [10.396, 3.615, 2.225], [8.436, 0.883, 6.886], [4.457, 5.277, 4.552], [8.431, 4.538, 4.279], [5.929, 0.161, 3.196], [5.428, 5.127, 7.255]]}}, "run_times": ["melt and quench on the learned potential PET-MAD-S 1.6 (with VASP's single points, to correct its pressure), 5 runs (98 to 103 atoms): 4,512 to 5,065 s each on 4 vCPUs (Intel Xeon).", "r²SCAN+rVV10 relaxation in VASP, 6 runs (98 to 103 atoms): 319 to 1,050 s each on 16 vCPUs (AMD EPYC).", "r²SCAN response to a field in VASP, 4 runs (98 to 103 atoms): 774 to 1,625 s each on 16 vCPUs (AMD EPYC, Intel Xeon).", "r²SCAN+rVV10 force constants in VASP, 4 runs (98 to 103 atoms): 567 to 991 s each on 16 vCPUs (AMD EPYC, Intel Xeon).", "r²SCAN+rVV10 elastic constants in VASP, with no result: 700 s on 16 vCPUs (AMD EPYC).", "HSE06 levels in VASP, 4 runs (98 to 103 atoms): 161 to 210 s each on 16 vCPUs (AMD EPYC, Intel Xeon).", "r²SCAN optical spectrum in VASP, 4 runs (98 to 103 atoms): 445 to 638 s each on 16 vCPUs (AMD EPYC, Intel Xeon).", "r²SCAN+rVV10 elastic constants in VASP, 5 runs (98 to 103 atoms): 703 to 1,421 s each on 16 vCPUs (AMD EPYC, Intel Xeon).", "melt and quench on the learned potential PET-MAD-S 1.6 (100 atoms): 4,104 s on 4 vCPUs (Intel Xeon)."]}